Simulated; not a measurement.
{"formula": "Ba2Pt6SnB", "space_group": "R-3m", "property": "Bader charges", "method": {"name": "r²SCAN, with Bader's analysis of the density", "program": "our DFT code", "known_error": "In our tests on over 100 crystals, our DFT code's and VASP's mean charges of an element differed by 0.01 e in the median, and by about 0.3 e at most, in perchlorates, where our DFT code's match a calculation with all the electrons."}, "notes": ["A Bader charge is not an oxidation state: in a salt it's usually smaller, and in an alloy it also counts how the atoms share the space.", "Our own script averages the atoms' charges, and gives any maximum of the density on a bond between two like atoms of a non-metal or metalloid to those atoms.", "Electrons between the atoms, as in an electride, count as an atom's unless the density has a maximum there.", "The values leave out spin–orbit coupling."], "values": {"mean_charges_e": {"Ba": 1.32, "Pt": -0.59, "Sn": 0.64, "B": 0.26}, "mean_basin_volumes_Å3": {"Ba": 23.7, "Pt": 21.9, "Sn": 18.6, "B": 6.1}}, "structure": {"cell": {"a": 6.046, "c": 19.283}, "sites": [["Ba", "6c", 0, 0, 0.2825], ["Pt", "18h", 0.1542, 0.8458, 0.112], ["Sn", "3a", 0, 0, 0], ["B", "3b", 0, 0, 0.5]], "relaxed_in": "r²SCAN", "starting_structure": "a calculated one from the Alexandria database"}, "ground_state": {"method": "r²SCAN", "program": "our DFT code", "energy_above_hull_meV_per_atom": 34, "magnetic_order": "none"}, "run_times": {"this_property": ["Our DFT code, r²SCAN single point with Bader charges (10 atoms, 448 k-points): 39 s on 4 vCPUs (AMD EPYC)."]}}